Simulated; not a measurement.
{"formula": "Y(BH4)3", "space_group": "Fm-3c", "property": "effective masses", "method": {"name": "r²SCAN without spin–orbit coupling or phonons, as the bare bands' conductivity masses, averaged over each edge's carriers at 300 K", "program": "The DFT code and BoltzTraP2 26.3.1", "known_error": "In our tests against HSE06 with spin–orbit coupling, r²SCAN's mean masses were 8% off for the electrons of 12 semiconductors and 13% off for the holes of nine, which were mostly too light."}, "notes": ["The distance to the next band is the least at one k-point, among the states within 0.1 eV of the edge.", "Spin–orbit coupling splits a degenerate valence top, and in our tests on nine cubic crystals made the holes' density-of-states mass 1.8 times lighter.", "The remaining notes are on the crystal's structure and ground state.", "The gap in r²SCAN is typically 20 to 30% too narrow, by our tests."], "structure": {"cell": {"a": 10.993}, "sites": [["Y", "8b", 0, 0, 0], ["B", "24c", 0.25, 0, 0], ["H", "96i", 0, 0.0927, 0.1886]], "relaxed_in": "r²SCAN", "starting_structure": "a calculated one from the Open Quantum Materials Database"}, "values": {"electron_mass_mₑ": 0.76, "electron_density_of_states_mass_mₑ": 3.7, "effective_density_of_conduction_states_at_300_K_per_cm3": 1.8e+20, "conduction_bottom_at": "Γ", "distance_to_the_next_conduction_band_eV": 0.0, "hole_mass_mₑ": 1.4, "hole_density_of_states_mass_mₑ": 3.0, "effective_density_of_valence_states_at_300_K_per_cm3": 1.3e+20, "valence_top_at": "Γ", "distance_to_the_next_valence_band_eV": 0.0}, "ground_state": {"method": "r²SCAN", "program": "dft", "energy_above_hull_meV_per_atom": 0, "magnetic_order": "none"}, "notes_on_the_results": {"notes": ["Three bands meet at the conduction bottom.", "Three bands meet at the valence top."]}, "run_times": {"this_property": ["r²SCAN single point with band energies, 2 runs (32 atoms, 3×3×3 k-mesh): 5 s (bands at 1 k-point) and 7 s (bands at 16 k-points) on 4 vCPUs (AMD EPYC).", "r²SCAN single point with band energies, 5 runs (32 atoms, 3×3×3 k-mesh): from 7 s (bands at 84 k-points) to 11 s (bands at 320 k-points) on 16 vCPUs, summing to 46 s.", "BoltzTraP2, band interpolation and Boltzmann transport (32 atoms, 9 bands, 367 irreducible k-points): 13 s on 4 vCPUs (AMD EPYC).", "Together these used 14 vCPU-minutes."]}}